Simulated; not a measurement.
{"formula": "Co5Ga3", "space_group": "Cmmm", "property": "shifts of the vibrations at Γ with pressure", "method": {"name": "harmonic modes at Γ, from force constants by displacements in r²SCAN, in cells with 2% less and more volume, with the shape and atoms relaxed, in the same magnetic order", "program": "The DFT code, with our own scripts for the modes and their slopes", "known_error": "In our only test on a metal, Sb, the slope was nearly twice the measured one, while in 14 insulators without moments, half of 62 measured slopes, all under 10 cm⁻¹ per GPa, were met within 0.4."}, "notes": ["A Grüneisen parameter is −d ln ν/d ln V, and a slope is that times the frequency over the bulk modulus, both at zero pressure and 0 K.", "In our tests, two codes' Grüneisen parameters differed by up to 0.15 for lines above 170 cm⁻¹, and mostly by up to 0.4 for those from 90 to 150, and none under 90 was compared. For a line near 90 cm⁻¹ that pressure softens fast, they were −5.9 and −4.4.", "In our tests on 20 non-magnetic metals in r²SCAN, 1.5 times the k-points along each axis changed the highest line's Grüneisen parameter by 3% or less in 18, and by 10 and 14% in the other two.", "The k-points can move a metal's low modes far: in our tests a denser mesh raised one by half in one metal, and made a large imaginary one real in another.", "The remaining notes are on the crystal's structure and ground state.", "r²SCAN puts the magnetic metals Cr, Fe and Co too low in energy beside many of their compounds, so one that has been made can seem unstable, most of all where that element is among its competing phases.", "r²SCAN can give a metal moments that are too large, or that the real one lacks, and can choose the wrong order."], "caution": "Some of these results are doubtful; see the notes after them.", "structure": {"cell": {"a": 5.695, "b": 8.074, "c": 4.028}, "sites": [["Co", "2a", 0, 0, 0], ["Co", "4e", 0.25, 0.25, 0], ["Co", "4h", 0.2449, 0, 0.5], ["Ga", "2b", 0.5, 0, 0], ["Ga", "4j", 0, 0.2472, 0.5]], "relaxed_in": "r²SCAN", "starting_structure": "a calculated one from the Alexandria database"}, "values": {"highest_mode_slope_cm-1_per_GPa": 3.2, "highest_mode_gruneisen_parameter": 2.15, "least_gruneisen_parameter_of_modes_from_50_cm-1": 1.1, "modes": [{"frequency_cm-1": 119, "symmetry": "B1u", "allowed_in": "infrared", "gruneisen_parameter": 1.3, "slope_cm-1_per_GPa": 0.8, "kinetic_energy_and_motion": "Co 54%, Ga 46%"}, {"frequency_cm-1": 119, "symmetry": "B2u", "allowed_in": "infrared", "gruneisen_parameter": 1.1, "slope_cm-1_per_GPa": 0.7, "kinetic_energy_and_motion": "Co 52%, Ga 48%"}, {"frequency_cm-1": 137, "symmetry": "B3u", "allowed_in": "infrared", "gruneisen_parameter": 1.7, "slope_cm-1_per_GPa": 1.2, "kinetic_energy_and_motion": "Co 63%, Ga 37%"}, {"frequency_cm-1": 139, "symmetry": "Ag", "allowed_in": "Raman", "gruneisen_parameter": 1.6, "slope_cm-1_per_GPa": 1.2, "kinetic_energy_and_motion": "Ga 66%, Co 34%"}, {"frequency_cm-1": 153, "symmetry": "B2u", "allowed_in": "infrared", "gruneisen_parameter": 1.4, "slope_cm-1_per_GPa": 1.1, "kinetic_energy_and_motion": "Co 75%, Ga 25%"}, {"frequency_cm-1": 169, "symmetry": "B1g", "allowed_in": "Raman", "gruneisen_parameter": 1.3, "slope_cm-1_per_GPa": 1.1, "kinetic_energy_and_motion": "Co 51%, Ga 49%"}, {"frequency_cm-1": 170, "symmetry": "B3u", "allowed_in": "infrared", "gruneisen_parameter": 1.87, "slope_cm-1_per_GPa": 1.7, "kinetic_energy_and_motion": "Co 51%, Ga 49%"}, {"frequency_cm-1": 196, "symmetry": "Au", "allowed_in": "neither Raman nor infrared", "gruneisen_parameter": 2.38, "slope_cm-1_per_GPa": 2.5, "kinetic_energy_and_motion": "Co 100%"}, {"frequency_cm-1": 197, "symmetry": "B3u", "allowed_in": "infrared", "gruneisen_parameter": 1.85, "slope_cm-1_per_GPa": 1.9, "kinetic_energy_and_motion": "Co 92%"}, {"frequency_cm-1": 197, "symmetry": "B3g", "allowed_in": "Raman", "gruneisen_parameter": 1.81, "slope_cm-1_per_GPa": 1.9, "kinetic_energy_and_motion": "Ga 100%"}, {"frequency_cm-1": 198, "symmetry": "B1u", "allowed_in": "infrared", "gruneisen_parameter": 1.83, "slope_cm-1_per_GPa": 1.9, "kinetic_energy_and_motion": "Co 56%, Ga 44%"}, {"frequency_cm-1": 200, "symmetry": "B2g", "allowed_in": "Raman", "gruneisen_parameter": 2.18, "slope_cm-1_per_GPa": 2.3, "kinetic_energy_and_motion": "Co 100%"}, {"frequency_cm-1": 242, "symmetry": "B2u", "allowed_in": "infrared", "gruneisen_parameter": 2.14, "slope_cm-1_per_GPa": 2.7, "kinetic_energy_and_motion": "Co 93%"}, {"frequency_cm-1": 245, "symmetry": "B3u", "allowed_in": "infrared", "gruneisen_parameter": 2.09, "slope_cm-1_per_GPa": 2.7, "kinetic_energy_and_motion": "Co 77%, Ga 23%"}, {"frequency_cm-1": 248, "symmetry": "B1u", "allowed_in": "infrared", "gruneisen_parameter": 2.03, "slope_cm-1_per_GPa": 2.6, "kinetic_energy_and_motion": "Co 71%, Ga 29%"}, {"frequency_cm-1": 255, "symmetry": "B3u", "allowed_in": "infrared", "gruneisen_parameter": 2.19, "slope_cm-1_per_GPa": 3.0, "kinetic_energy_and_motion": "Co 58%, Ga 42%"}, {"frequency_cm-1": 257, "symmetry": "B2u", "allowed_in": "infrared", "gruneisen_parameter": 2.23, "slope_cm-1_per_GPa": 3.0, "kinetic_energy_and_motion": "Co 64%, Ga 36%"}, {"frequency_cm-1": 269, "symmetry": "Ag", "allowed_in": "Raman", "gruneisen_parameter": 2.14, "slope_cm-1_per_GPa": 3.0, "kinetic_energy_and_motion": "Co 66%, Ga 34%"}, {"frequency_cm-1": 272, "symmetry": "B1g", "allowed_in": "Raman", "gruneisen_parameter": 2.07, "slope_cm-1_per_GPa": 3.0, "kinetic_energy_and_motion": "Ga 51%, Co 49%"}, {"frequency_cm-1": 286, "symmetry": "B1u", "allowed_in": "infrared", "gruneisen_parameter": 2.18, "slope_cm-1_per_GPa": 3.3, "kinetic_energy_and_motion": "Co 60%, Ga 40%"}, {"frequency_cm-1": 287, "symmetry": "B2u", "allowed_in": "infrared", "gruneisen_parameter": 2.15, "slope_cm-1_per_GPa": 3.2, "kinetic_energy_and_motion": "Co 58%, Ga 42%"}], "bulk_modulus_GPa": 189, "percent_change_of_axes_for_1_percent_of_volume": {"a": 0.34, "b": 0.34, "c": 0.32}}, "ground_state": {"method": "r²SCAN", "program": "dft", "energy_above_hull_meV_per_atom": 4, "magnetic_order": "ferromagnetic"}, "notes_on_the_results": {"notes": ["If it's really a metal, free electrons largely hide the infrared lines.", "A separate calculation of its harmonic spectrum, by frozen waves, found no imaginary mode at its own wavevectors."]}, "run_times": {"this_property": ["r²SCAN relaxation in a fixed cell, 6 runs (8 atoms, 864 k-points, spin-polarised): from 12 s (1 step) to 29 s (4 steps) on 16 vCPUs (AMD EPYC), summing to 2.4 min.", "r²SCAN finite-difference Γ-point phonons with their ground state, 3 runs (8 atoms, 864 k-points, spin-polarised): 11 to 16 min each on 16 vCPUs (Intel Xeon), summing to 42 min.", "Together these used 12 vCPU-hours."]}}